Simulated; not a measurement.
{"material": "amorphous Ba₀.₆Ta₀.₄O₁.₆ on monolayer MoSe₂", "family": "amorphous insulators on monolayer channels", "design": {"channel": "MoSe2", "host": "Ba", "guest": "Ta", "share": 0.4, "nitrogen": 0}, "what": "one periodic stack of amorphous Ba₀.₆Ta₀.₄O₁.₆ and monolayer MoSe₂, with two interfaces", "formula": "Ba27Mo12Ta18H8O76Se24", "method": "A stack is periodic, with one perfect trigonal prismatic sheet of 12 formula units between the two faces of a film of the insulator. The film was melted and quenched alone by the learned potential PET-MAD, with every mass set to 25 u, and four hydrogens on each face, which extra anions balance (two H₂O in an oxide). Restraints kept it within 21 Å, the anions apart, and each hydrogen on an anion near its face. That potential, with D3's dispersion, laid the sheet on the film and set the stack's height. Then r²SCAN+rVV10 relaxed its atoms for up to about eight steps at Γ, and r²SCAN at one other k-point lined up the sheet and the film's middle by the potentials at their atoms. The insulator's edges are medians over 6 cells of the glass alone, which PET-MAD quenched and r²SCAN relaxed. They are from PBE0 with 1/ε∞ of exact exchange, in one snapshot of PET-MAD's zero-point and 300 K vibrations. The sheet is cut from the 2H crystal, as r²SCAN+rVV10 relaxes that. Its edges are the free sheet's in HSE06, each moved as spin–orbit coupling moves r²SCAN's. The code is our DFT code, but for the crystal, the spin–orbit shifts and the glass's ε∞, which are VASP's.", "check_against_measurements": {"summary": "This method failed its check, against 20 barriers for holes by photoemission on MoS₂ and WS₂ of one or more layers. A change of insulator was 1.31 eV off (root mean square), where 0.5 was allowed and predicting no change gives 1.28. The values were 1.0 eV off, and the worst, one each of TiO₂ and ZnO, 2.5 eV. Three changes of channel on silica were 0.95 eV off, against 0.57. Six conduction edges by internal photoemission were from 0.4 eV too low to 1.4 eV too high. These figures are from before hydrogen was tethered to the anions in the melt. The channel's gap, which the barrier for electrons subtracts, is unchecked, as are the density, the permittivity and the bonds.", "properties": {}}, "caveats": ["The barriers rest on the dipoles of the film's faces, which the potential and the assumed amount of hydrogen set, and the standard errors leave that out. The potential feels no long-range field, and nothing keeps a film unpolarised. So a stack's barriers are for the film's middle, between faces whose own can differ by 2 eV. An insulator that is grown on a sheet may meet it quite differently, and its screening of the sheet's gap isn't included.", "A stack has a gap if r²SCAN gives it over 0.3 eV at its one k-point. The others are averaged in, and the mean is unsound if they are the majority.", "By our own rule, a cell is partly crystallised if its cations' strongest Bragg peak is over half a perfect crystal's. Glassy ones have 0.15 to 0.4 of it, and some lie between.", "The hybrid's gaps of these glasses can miss those of real films by about 2 eV either way. Silica's is 9.9 eV against a measured 8.9 (Afanas'ev and Stesmans, 2000).", "The quick quench leaves defects in some films, such as molecules of water, or silicon with under four anions."], "this_stack": {"electron_barrier_ev": 3.056, "hole_barrier_ev": 1.054, "r2scan_gap_at_one_k_point_ev": 1.32}, "mean_of_all_stacks": {"electron_barrier_ev": 3.203, "hole_barrier_ev": 0.907, "percent_with_a_gap": 100.0}, "partly_crystallised": false, "strongest_bragg_peak_of_the_cations": 0.267, "closest_pair_across_without_hydrogen": {"atoms": "Se–O", "angstrom": 3.0}, "hydrogens_on_no_anion": 0, "oxygens_with_two_or_more_hydrogens": 3, "quench_ps": 15.3, "structure_from_learned_potential": {"lattice_angstrom": [[11.46, 0.0, 0.0], [-5.73, 9.924, 0.0], [0.0, 0.0, 27.685]], "sites_fractional": [["Mo", 0.1454, 0.6436, 0.0569], ["Se", 0.812, 0.3105, 0.9969], ["Se", 0.8119, 0.3109, 0.1171], ["Mo", 0.3122, 0.977, 0.0573], ["Se", 0.9793, 0.6434, 0.9969], ["Se", 0.9794, 0.6446, 0.1165], ["Mo", 0.1466, 0.1442, 0.0567], ["Se", 0.8142, 0.8116, 0.9961], ["Se", 0.8139, 0.8115, 0.1153], ["Mo", 0.3148, 0.4767, 0.0572], ["Se", 0.9802, 0.1451, 0.9969], ["Se", 0.9791, 0.1433, 0.1165], ["Mo", 0.479, 0.8094, 0.0563], ["Se", 0.1462, 0.4751, 0.9987], ["Se", 0.1464, 0.4767, 0.1166], ["Mo", 0.4802, 0.3117, 0.0572], ["Se", 0.1475, 0.9783, 0.9969], ["Se", 0.1452, 0.9772, 0.116], ["Mo", 0.6477, 0.6436, 0.0557], ["Se", 0.3142, 0.3108, 0.9972], ["Se", 0.313, 0.3099, 0.1172], ["Mo", 0.8132, 0.9778, 0.0564], ["Se", 0.4796, 0.6427, 0.9963], ["Se", 0.4837, 0.6452, 0.1149], ["Mo", 0.6461, 0.1454, 0.0572], ["Se", 0.3119, 0.8104, 0.997], ["Se", 0.3127, 0.8095, 0.1161], ["Mo", 0.8128, 0.477, 0.0568], ["Se", 0.4781, 0.144, 0.998], ["Se", 0.479, 0.1444, 0.1173], ["Mo", 0.9809, 0.811, 0.0562], ["Se", 0.6461, 0.4759, 0.9967], ["Se", 0.6468, 0.4784, 0.1166], ["Mo", 0.9771, 0.3093, 0.0573], ["Se", 0.6448, 0.9779, 0.9978], ["Se", 0.6454, 0.9769, 0.1159], ["O", 0.4168, 0.1565, 0.3826], ["O", 0.1, 0.3749, 0.722], ["O", 0.9182, 0.4258, 0.2443], ["Ta", 0.4977, 0.7704, 0.5752], ["O", 0.684, 0.1706, 0.8106], ["Ba", 0.9872, 0.6714, 0.8258], ["O", 0.619, 0.0502, 0.6776], ["Ba", 0.6139, 0.5857, 0.3673], ["O", 0.387, 0.6343, 0.2196], ["O", 0.7581, 0.5745, 0.8679], ["O", 0.7149, 0.2574, 0.3171], ["Ba", 0.6068, 0.8954, 0.4555], ["O", 0.939, 0.5219, 0.3479], ["O", 0.9516, 0.6165, 0.7333], ["O", 0.2557, 0.706, 0.3278], ["Ta", 0.3008, 0.1282, 0.6427], ["Ta", 0.9172, 0.5019, 0.5955], ["Ba", 0.8767, 0.1489, 0.5488], ["Ba", 0.2014, 0.4885, 0.497], ["Ba", 0.7386, 0.7818, 0.8471], ["O", 0.3728, 0.2702, 0.5746], ["O", 0.12, 0.0359, 0.5031], ["Ba", 0.186, 0.3533, 0.8808], ["Ba", 0.0634, 0.7932, 0.3598], ["O", 0.7711, 0.8073, 0.43], ["Ta", 0.8625, 0.9639, 0.3725], ["Ba", 0.9663, 0.8616, 0.5954], ["O", 0.3954, 0.1446, 0.4923], ["O", 0.8396, 0.9078, 0.5275], ["O", 0.0272, 0.9733, 0.4039], ["O", 0.1408, 0.2714, 0.5411], ["Ba", 0.7088, 0.5915, 0.4983], ["O", 0.8374, 0.8274, 0.3298], ["O", 0.5603, 0.6539, 0.559], ["O", 0.0458, 0.6828, 0.5802], ["O", 0.5344, 0.6532, 0.2935], ["O", 0.0355, 0.5134, 0.6568], ["O", 0.1431, 0.4423, 0.4013], ["O", 0.1946, 0.4183, 0.2735], ["O", 0.2962, 0.0463, 0.2164], ["O", 0.8243, 0.7425, 0.7715], ["O", 0.1075, 0.5718, 0.8961], ["O", 0.2014, 0.1959, 0.7981], ["O", 0.8927, 0.0708, 0.4464], ["Ba", 0.958, 0.1989, 0.2519], ["O", 0.298, 0.7723, 0.8497], ["Ba", 0.2073, 0.2335, 0.3792], ["O", 0.4642, 0.4679, 0.868], ["O", 0.509, 0.7758, 0.7827], ["O", 0.8357, 0.1098, 0.7406], ["O", 0.1884, 0.0513, 0.3091], ["Ba", 0.1594, 0.6257, 0.2409], ["O", 0.8334, 0.5853, 0.6462], ["O", 0.0054, 0.0072, 0.223], ["O", 0.2951, 0.992, 0.5961], ["O", 0.4486, 0.7468, 0.6398], ["O", 0.8771, 0.836, 0.6805], ["O", 0.7525, 0.0092, 0.8888], ["O", 0.2798, 0.523, 0.8138], ["Ta", 0.8212, 0.6682, 0.7095], ["Ba", 0.2344, 0.7883, 0.6536], ["O", 0.8342, 0.3293, 0.7216], ["Ta", 0.8568, 0.2371, 0.7907], ["Ba", 0.3978, 0.4263, 0.7586], ["O", 0.338, 0.0394, 0.8237], ["Ta", 0.8224, 0.4342, 0.2971], ["Ta", 0.591, 0.4154, 0.8598], ["O", 0.2525, 0.01, 0.6956], ["O", 0.6104, 0.9509, 0.558], ["Ba", 0.5736, 0.4642, 0.6246], ["O", 0.6171, 0.4016, 0.4352], ["Ba", 0.1594, 0.3463, 0.6326], ["Ba", 0.7661, 0.7471, 0.2424], ["Ta", 0.7928, 0.1879, 0.674], ["Ba", 0.0456, 0.0741, 0.7227], ["O", 0.6314, 0.5864, 0.7048], ["Ta", 0.5136, 0.2151, 0.4383], ["Ta", 0.1329, 0.9728, 0.2493], ["O", 0.9573, 0.7713, 0.4811], ["O", 0.9605, 0.1327, 0.3417], ["Ta", 0.1979, 0.0696, 0.8417], ["Ta", 0.3267, 0.6924, 0.7972], ["O", 0.7939, 0.2912, 0.6206], ["Ba", 0.5563, 0.1582, 0.5713], ["O", 0.0504, 0.7871, 0.2606], ["Ta", 0.3823, 0.4855, 0.2696], ["O", 0.7598, 0.4588, 0.5593], ["Ta", 0.2532, 0.6262, 0.3868], ["O", 0.4966, 0.2177, 0.6503], ["O", 0.5714, 0.2776, 0.8994], ["O", 0.6994, 0.9691, 0.3724], ["O", 0.3451, 0.7216, 0.5387], ["Ba", 0.6487, 0.8452, 0.7055], ["Ba", 0.513, 0.042, 0.8801], ["O", 0.4035, 0.908, 0.2286], ["O", 0.9003, 0.129, 0.6446], ["Ba", 0.462, 0.23, 0.2842], ["Ta", 0.9384, 0.9251, 0.4707], ["Ba", 0.2028, 0.8483, 0.5096], ["Ta", 0.2621, 0.2164, 0.5194], ["O", 0.4008, 0.3953, 0.3257], ["O", 0.9367, 0.192, 0.8396], ["O", 0.9979, 0.4253, 0.556], ["O", 0.3234, 0.339, 0.4697], ["O", 0.6301, 0.1473, 0.4482], ["O", 0.5651, 0.363, 0.795], ["O", 0.1236, 0.096, 0.6256], ["Ta", 0.0291, 0.4899, 0.7262], ["Ba", 0.5279, 0.8692, 0.3036], ["O", 0.207, 0.6628, 0.7436], ["Ba", 0.4964, 0.1511, 0.7441], ["O", 0.3184, 0.291, 0.6789], ["O", 0.4289, 0.6761, 0.4031], ["O", 0.0293, 0.9134, 0.8414], ["O", 0.9711, 0.4334, 0.7956], ["O", 0.7114, 0.5071, 0.2869], ["O", 0.4286, 0.3978, 0.226], ["O", 0.2035, 0.7139, 0.4311], ["O", 0.7215, 0.9585, 0.241], ["Ba", 0.8605, 0.2615, 0.3945], ["O", 0.2222, 0.1523, 0.9], ["H", 0.4305, 0.8821, 0.1994], ["H", 0.3709, 0.5958, 0.1877], ["H", 0.361, 0.9664, 0.219], ["H", 0.6867, 0.9608, 0.2096], ["H", 0.7801, 0.024, 0.9222], ["H", 0.8317, 0.0877, 0.8698], ["H", 0.1907, 0.6547, 0.8849], ["H", 0.0891, 0.591, 0.9282]]}, "structure_after_r2scan": {"lattice_angstrom": [[11.46, 0.0, 0.0], [-5.73, 9.924, 0.0], [0.0, 0.0, 27.685]], "sites_fractional": [["Mo", 0.1224, 0.5915, 0.0563], ["Se", 0.7897, 0.2591, 0.9955], ["Se", 0.7872, 0.2581, 0.1164], ["Mo", 0.2891, 0.9257, 0.0562], ["Se", 0.9562, 0.5919, 0.9959], ["Se", 0.9556, 0.5924, 0.116], ["Mo", 0.1242, 0.0927, 0.0565], ["Se", 0.7905, 0.7593, 0.9954], ["Se", 0.7908, 0.7595, 0.115], ["Mo", 0.2904, 0.4236, 0.0573], ["Se", 0.9582, 0.0938, 0.9964], ["Se", 0.9554, 0.0914, 0.1162], ["Mo", 0.4555, 0.7573, 0.0557], ["Se", 0.123, 0.4224, 0.998], ["Se", 0.1224, 0.4246, 0.1171], ["Mo", 0.4563, 0.2596, 0.0563], ["Se", 0.1242, 0.9272, 0.9955], ["Se", 0.1227, 0.9252, 0.1164], ["Mo", 0.6238, 0.5914, 0.0555], ["Se", 0.2903, 0.2594, 0.9964], ["Se", 0.2901, 0.2576, 0.1177], ["Mo", 0.7897, 0.9261, 0.0555], ["Se", 0.4551, 0.5897, 0.9958], ["Se", 0.4589, 0.5915, 0.1154], ["Mo", 0.6224, 0.0926, 0.0554], ["Se", 0.2888, 0.7585, 0.996], ["Se", 0.2893, 0.7585, 0.1157], ["Mo", 0.7888, 0.425, 0.0558], ["Se", 0.4544, 0.0925, 0.9959], ["Se", 0.4569, 0.0929, 0.1159], ["Mo", 0.958, 0.7599, 0.0555], ["Se", 0.6224, 0.4249, 0.9956], ["Se", 0.6234, 0.4258, 0.1165], ["Mo", 0.9542, 0.2576, 0.0568], ["Se", 0.6213, 0.9242, 0.9957], ["Se", 0.6222, 0.9252, 0.1153], ["O", 0.4222, 0.1819, 0.384], ["O", 0.0675, 0.3499, 0.7209], ["O", 0.9198, 0.4519, 0.2425], ["Ta", 0.4922, 0.7868, 0.5757], ["O", 0.7106, 0.17, 0.8093], ["Ba", 0.9856, 0.6495, 0.8272], ["O", 0.6218, 0.0601, 0.6696], ["Ba", 0.621, 0.6164, 0.3674], ["O", 0.3926, 0.6661, 0.2187], ["O", 0.7721, 0.5679, 0.8816], ["O", 0.721, 0.2884, 0.3171], ["Ba", 0.6067, 0.9197, 0.4552], ["O", 0.9477, 0.5532, 0.3456], ["O", 0.9629, 0.6245, 0.733], ["O", 0.2629, 0.738, 0.3298], ["Ta", 0.3123, 0.1464, 0.6494], ["Ta", 0.9118, 0.516, 0.5949], ["Ba", 0.8733, 0.175, 0.5416], ["Ba", 0.2047, 0.5062, 0.4978], ["Ba", 0.7765, 0.7859, 0.8546], ["O", 0.364, 0.285, 0.5783], ["O", 0.1203, 0.0518, 0.5063], ["Ba", 0.2097, 0.3444, 0.8748], ["Ba", 0.074, 0.8267, 0.3619], ["O", 0.7747, 0.8352, 0.4293], ["Ta", 0.8682, 0.996, 0.374], ["Ba", 0.9639, 0.9023, 0.6018], ["O", 0.3991, 0.1683, 0.4944], ["O", 0.8417, 0.9247, 0.5271], ["O", 0.0355, 0.007, 0.4047], ["O", 0.1356, 0.283, 0.5426], ["Ba", 0.7159, 0.6183, 0.4996], ["O", 0.8451, 0.86, 0.331], ["O", 0.5528, 0.6702, 0.5572], ["O", 0.0299, 0.7044, 0.5849], ["O", 0.5425, 0.6837, 0.2923], ["O", 0.0407, 0.5218, 0.6536], ["O", 0.149, 0.4696, 0.4021], ["O", 0.2022, 0.4514, 0.2739], ["O", 0.3021, 0.0743, 0.2142], ["O", 0.7974, 0.6903, 0.7803], ["O", 0.1119, 0.5315, 0.8957], ["O", 0.2408, 0.2032, 0.8015], ["O", 0.8951, 0.0953, 0.447], ["Ba", 0.9648, 0.2292, 0.2528], ["O", 0.2646, 0.7437, 0.8475], ["Ba", 0.215, 0.2646, 0.3794], ["O", 0.4746, 0.4442, 0.8751], ["O", 0.5033, 0.8231, 0.7831], ["O", 0.8344, 0.1076, 0.7314], ["O", 0.1991, 0.0833, 0.3081], ["Ba", 0.1625, 0.6525, 0.2443], ["O", 0.8227, 0.5791, 0.6522], ["O", 0.013, 0.0382, 0.2232], ["O", 0.2969, 0.0126, 0.6008], ["O", 0.4514, 0.765, 0.641], ["O", 0.8922, 0.8468, 0.6926], ["O", 0.7937, 0.0259, 0.8856], ["O", 0.3233, 0.5387, 0.8114], ["Ta", 0.8205, 0.6695, 0.7126], ["Ba", 0.2297, 0.7992, 0.6557], ["O", 0.8291, 0.3301, 0.7182], ["Ta", 0.8776, 0.2407, 0.7831], ["Ba", 0.4425, 0.4367, 0.7625], ["O", 0.3656, 0.0355, 0.8233], ["Ta", 0.8278, 0.4639, 0.2959], ["Ta", 0.6116, 0.4055, 0.8679], ["O", 0.2743, 0.031, 0.7022], ["O", 0.6013, 0.9647, 0.5548], ["Ba", 0.5696, 0.4823, 0.6248], ["O", 0.6196, 0.4278, 0.4364], ["Ba", 0.1675, 0.3541, 0.6339], ["Ba", 0.7775, 0.7814, 0.2444], ["Ta", 0.7988, 0.1897, 0.6682], ["Ba", 0.0625, 0.0914, 0.7318], ["O", 0.6333, 0.6116, 0.7032], ["Ta", 0.5174, 0.2412, 0.4401], ["Ta", 0.1411, 0.0032, 0.2486], ["O", 0.9621, 0.7927, 0.4745], ["O", 0.9669, 0.1646, 0.3427], ["Ta", 0.2205, 0.0594, 0.8393], ["Ta", 0.326, 0.6932, 0.7949], ["O", 0.8041, 0.3063, 0.6179], ["Ba", 0.5576, 0.1743, 0.5732], ["O", 0.0561, 0.818, 0.2607], ["Ta", 0.3896, 0.5171, 0.2682], ["O", 0.7516, 0.4739, 0.5609], ["Ta", 0.2611, 0.6539, 0.3879], ["O", 0.5076, 0.24, 0.653], ["O", 0.5925, 0.26, 0.9038], ["O", 0.7047, 0.0004, 0.3723], ["O", 0.3304, 0.7328, 0.5446], ["Ba", 0.6458, 0.8542, 0.7067], ["Ba", 0.5409, 0.0307, 0.8751], ["O", 0.3941, 0.9229, 0.2281], ["O", 0.8913, 0.1229, 0.6328], ["Ba", 0.47, 0.2618, 0.2841], ["Ta", 0.9424, 0.9468, 0.4705], ["Ba", 0.1958, 0.8599, 0.5143], ["Ta", 0.2628, 0.2336, 0.5211], ["O", 0.4074, 0.4255, 0.3238], ["O", 0.9654, 0.1835, 0.8252], ["O", 0.9935, 0.4553, 0.5497], ["O", 0.3236, 0.3587, 0.4719], ["O", 0.6356, 0.1754, 0.4498], ["O", 0.6027, 0.3672, 0.8025], ["O", 0.1304, 0.1129, 0.6386], ["Ta", 0.0227, 0.4905, 0.7217], ["Ba", 0.5332, 0.8988, 0.3039], ["O", 0.2094, 0.6477, 0.7395], ["Ba", 0.5255, 0.1583, 0.7443], ["O", 0.3343, 0.3154, 0.6828], ["O", 0.4376, 0.7018, 0.4019], ["O", 0.0485, 0.9108, 0.8286], ["O", 0.9775, 0.4346, 0.7933], ["O", 0.7156, 0.5359, 0.2864], ["O", 0.4309, 0.427, 0.2237], ["O", 0.2182, 0.7433, 0.4335], ["O", 0.7285, 0.9924, 0.2409], ["Ba", 0.8635, 0.2913, 0.3947], ["O", 0.2235, 0.1219, 0.9001], ["H", 0.4241, 0.8934, 0.2006], ["H", 0.3865, 0.6291, 0.1869], ["H", 0.3603, 0.9886, 0.2176], ["H", 0.693, 0.9891, 0.209], ["H", 0.8344, 0.0537, 0.9172], ["H", 0.8662, 0.0941, 0.8614], ["H", 0.1823, 0.6198, 0.881], ["H", 0.0888, 0.5545, 0.9263]]}, "definitions": "The barrier for holes is the channel's valence edge less the insulator's, and that for electrons is the insulator's conduction edge less the channel's. By our own rule, the glass's valence edge passes over one filled level for every 20 anions, which in oxides usually puts it 0.2 to 0.7 eV under the highest, and with nitrogen can put it further. Its conduction edge passes over up to as many empty levels that are spread over fewer than ten atoms.", "run_times": ["r²SCAN and HSE06 on the channel in our DFT code, 2 runs (3 to 12 atoms): 10 to 58 s each on 16 vCPUs (AMD EPYC).", "melt, quench and vibrations of the glass with PET-MAD, 6 runs (91 atoms): 1,327 to 1,896 s each on 4 vCPUs (AMD EPYC).", "r²SCAN relaxation of the glass in our DFT code, 6 runs (91 atoms): 195 to 1,430 s each on 16 vCPUs (AMD EPYC, Intel Xeon).", "levels of the glass in our DFT code, once with HSE06 and twice with dielectric-dependent PBE0, 6 runs (91 atoms): 225 to 419 s each on 16 vCPUs (AMD EPYC).", "melt and quench of the film with PET-MAD, 16 runs (129 atoms): 1,557 to 2,532 s each on 4 vCPUs (AMD EPYC).", "relaxation of the sheet on the film with PET-MAD and D3, 16 runs (165 atoms): 388 to 920 s each on 4 vCPUs (AMD EPYC).", "r²SCAN+rVV10 relaxation of the stack in our DFT code, 16 runs (165 atoms): 110 to 252 s each on 16 vCPUs (AMD EPYC, Intel Xeon)."]}